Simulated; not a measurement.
{"formula": "Sc3Ni20B6", "space_group": "Fm-3m", "property": "Raman spectrum", "method": {"name": "harmonic modes at Γ, from force constants by perturbation theory in r²SCAN", "program": "The DFT code, with our own scripts for the modes and their symmetries", "known_error": "In our tests on 8 metals, half of 23 measured Raman lines were met within 2.1%, but three were 13 to 15% off."}, "notes": ["Only a few kinds of bond are examined in naming a mode's motion, so it may also stretch others.", "The lines' areas aren't calculated.", "The k-points can move a metal's low modes far: in our tests a denser mesh raised one by half in one metal, and made a large imaginary one real in another."], "caution": "Some of these results are doubtful; see the notes after them.", "structure": {"cell": {"a": 10.541}, "sites": [["Sc", "4a", 0, 0, 0], ["Sc", "8c", 0.25, 0.25, 0.25], ["Ni", "32f", 0.3858, 0.3858, 0.3858], ["Ni", "48h", 0, 0.1717, 0.1717], ["B", "24e", 0.2677, 0, 0]], "relaxed_in": "r²SCAN", "starting_structure": "a calculated one from the Materials Project"}, "values": {"lines_allowed_by_symmetry": 13, "strongest_line_cm-1": null, "strongest_line_percent_of_area": null, "strongest_line_efficiency_1e-9_per_cm_per_sr": null, "total_efficiency_1e-9_per_cm_per_sr": null, "lines": [{"frequency_cm-1": 137, "symmetry": "T2g", "kinetic_energy_and_motion": "Ni 74%, Sc 26%"}, {"frequency_cm-1": 176, "symmetry": "T2g", "kinetic_energy_and_motion": "Ni 98%"}, {"frequency_cm-1": 186, "symmetry": "Eg", "kinetic_energy_and_motion": "Ni 92%"}, {"frequency_cm-1": 236, "symmetry": "T2g", "kinetic_energy_and_motion": "Ni 59%, Sc 40%"}, {"frequency_cm-1": 272, "symmetry": "A1g", "kinetic_energy_and_motion": "Ni 99%"}, {"frequency_cm-1": 278, "symmetry": "T2g", "kinetic_energy_and_motion": "Ni 68%, Sc 30%"}, {"frequency_cm-1": 288, "symmetry": "T2g", "kinetic_energy_and_motion": "Ni 99%"}, {"frequency_cm-1": 289, "symmetry": "Eg", "kinetic_energy_and_motion": "Ni 99%"}, {"frequency_cm-1": 296, "symmetry": "Eg", "kinetic_energy_and_motion": "Ni 98%"}, {"frequency_cm-1": 305, "symmetry": "A1g", "kinetic_energy_and_motion": "Ni 99%"}, {"frequency_cm-1": 465, "symmetry": "Eg", "kinetic_energy_and_motion": "B 89%; stretches Ni–B"}, {"frequency_cm-1": 500, "symmetry": "A1g", "kinetic_energy_and_motion": "B 98%; stretches Ni–B"}, {"frequency_cm-1": 537, "symmetry": "T2g", "kinetic_energy_and_motion": "B 97%; stretches Ni–B"}], "optical_modes_by_where_symmetry_allows_them": {"Raman": "3A1g + 4Eg + 6T2g", "infrared": "8T1u", "neither Raman nor infrared": "A2g + 2A2u + 2Eu + 4T1g + 4T2u"}}, "ground_state": {"method": "r²SCAN", "program": "dft", "energy_above_hull_meV_per_atom": 0, "magnetic_order": "none"}, "notes_on_the_results": {"notes": ["In r²SCAN the crystal has no gap, so any laser would be in resonance.", "A separate calculation of its harmonic spectrum, by frozen waves, found no imaginary mode at its own wavevectors."]}, "run_times": {"this_property": ["r²SCAN DFPT Γ-point phonons with their ground state (29 atoms, 7×7×7 k-mesh): 3.7 h on 16 vCPUs (Intel Xeon)."]}}